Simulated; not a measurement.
{"formula": "Co2Se2ICl", "space_group": "Pmm2", "property": "phonon spectrum", "method": {"name": "harmonic phonons by finite displacements in r²SCAN+rVV10", "program": "The DFT code for the forces and phonopy 4.13 for the interpolation, with our own scripts for the force constants and sums", "known_error": "Our tests against measurement had no spectrum whose electrons changed their state."}, "notes": ["Wavevectors q are in the reciprocal axes of the conventional cell.", "The values leave out spin–orbit coupling.", "The remaining notes are on the crystal's structure and ground state.", "Without a U, r²SCAN+rVV10 can turn an insulating oxide or halide with moments into a metal."], "caution": "Some of these results are doubtful; see the notes after them.", "values": {"has_imaginary_modes": null, "highest_frequency_cm-1": null, "mean_frequency_cm-1": null, "zero_point_energy_meV_per_atom": null, "vibrational_entropy_J_per_K_mol_atoms": null, "isochoric_heat_capacity_J_per_K_mol_atoms": null}, "structure": {"cell": {"a": 3.504, "b": 4.698, "c": 7.807}, "sites": [["Co", "1a", 0, 0, 0], ["Co", "1d", 0.5, 0.5, 0.2663], ["Se", "1b", 0, 0.5, 0.0653], ["Se", "1c", 0.5, 0, 0.2004], ["I", "1b", 0, 0.5, 0.5024], ["Cl", "1c", 0.5, 0, 0.8066]], "relaxed_in": "r²SCAN+rVV10", "starting_structure": "a calculated one, made by putting other elements into a structure from the Materials Project or the Crystallography Open Database and relaxing it with the learned potential PET-OMat"}, "ground_state": {"method": "r²SCAN+rVV10", "program": "dft", "energy_above_hull_meV_per_atom": 107, "magnetic_order": "antiferromagnetic", "kind_of_order_is_decided_in_this_method": false}, "notes_on_the_results": {"notes": ["Those differ slightly, which adds to the error of any difference between the runs, and can by itself fail a check.", "The spectrum isn't settled, since shifts of the atoms by about 0.003 Å changed the energy or the moments by more than harmonic forces allow.", "So the following numbers, which the forces give all the same, don't count as values. They may be far off, and show neither that the crystal is stable nor that it would distort. They were found by frozen waves at 8 distinct wavevectors, interpolated by phonopy from a superlattice that is at least 7 Å across. The lowest mode is 121i cm⁻¹ at q = (1/2, 0, 1/2).", "At Γ the optical modes are at 73i, 83, 105, 107, 145, 151, 159, 187, 218, 221, 226, 258, 272, 289 and 302 cm⁻¹. The whole spectrum's top is 314 cm⁻¹.", "On the zone's boundary, where a wave doubles the cell, the lowest mode at each point is 121i cm⁻¹ at q = (1/2, 0, 1/2), 72i cm⁻¹ at q = (0, 0, 1/2), 34 cm⁻¹ at q = (0, 1/2, 1/2), 43 cm⁻¹ at q = (1/2, 1/2, 1/2), 44 cm⁻¹ at q = (1/2, 0, 0), 45 cm⁻¹ at q = (1/2, 1/2, 0) and 48 cm⁻¹ at q = (0, 1/2, 0).", "With every imaginary mode, which is 2.5% of all, taken as a real one of the same size, the sums over the zone give a mean frequency of 179 cm⁻¹, a zero-point energy of 33.3 meV per atom, and at 298 K an entropy of 33.0 and a heat capacity of 23.2 J/(K·mol of atoms).", "The remaining notes are on the crystal's structure and ground state.", "The magnetic order is undecided, since the lowest states are too close to rank with confidence. DFT often gives a metal weak moments that the real one lacks, so this one's may not be real."]}, "run_times": {"this_property": ["r²SCAN+rVV10 single point, 54 runs (spin-polarised): from 2.5 min (12 atoms, 384 k-points) to 66 min (24 atoms, 192 k-points) on 16 vCPUs, summing to 18 h.", "r²SCAN+rVV10 single point (12 atoms, 384 k-points, spin-polarised): 1.7 h on 16 vCPUs (Intel Xeon).", "r²SCAN+rVV10 single point (24 atoms, 192 k-points, spin-polarised): 2.2 h on 32 vCPUs (Intel Xeon).", "r²SCAN+rVV10 single point, with its SCF unconverged, 2 runs (24 atoms, 192 k-points, spin-polarised): 54 to 66 min each on 16 vCPUs.", "phonopy, phonon spectrum and thermal properties from given force constants (6 atoms): 1 s on 4 vCPUs (AMD EPYC).", "Together these used 421 vCPU-hours."]}}